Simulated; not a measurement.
{"formula": "TaCrZn", "space_group": "R-3m", "property": "magnetic ground state among collinear orders", "method": {"name": "r²SCAN", "program": "dft", "known_error": "On metals of V to Ni other than oxides and halides in our tests, it told rightly whether a magnet has a net moment or is an antiferromagnet in 82 of 96, made strong magnets' net moments 14% too large on average, and gave moments to 13 of 22 that have no magnetic order. Its competing phases and elements may have used any of our builds. Put on one zero, their energies agreed within 0.13 meV per atom in nine of ten, but about one magnetic run in fifty ended in another state."}, "notes": ["The moments are spins alone, and a site's is that within a sphere whose radius is about 0.4 of its atom's shortest bond.", "A label such as Ta2 counts that element's sites, in the structure's order.", "The values with spin–orbit coupling rest on a further run, with no atom moved and the spins started along c. All the others leave it out.", "Moments that are too large can reverse the polarisation's sign, as they do in iron.", "r²SCAN puts the magnetic metals Cr, Fe and Co too low in energy beside many of their compounds, so one that has been made can seem unstable, most of all where that element is among its competing phases.", "In our tests r²SCAN made most magnetic metals' net moments too large, a few by over half. A weak moment can be several times too large, and even a large one may not be real.", "r²SCAN's large moments on Cr made several metals' volumes over 5% too large in our tests."], "caution": "Some of these results are doubtful; see the notes after them.", "structure": {"cell": {"a": 4.96, "c": 36.427}, "sites": [["Ta", "6c", 0, 0, 0.233], ["Ta", "6c", 0, 0, 0.3209], ["Ta", "6c", 0, 0, 0.4603], ["Cr", "3a", 0, 0, 0], ["Cr", "6c", 0, 0, 0.116], ["Cr", "9d", 0.5, 0, 0.5], ["Zn", "18h", 0.1639, 0.8361, 0.6093]], "relaxed_in": "r²SCAN", "starting_structure": "a calculated one from the Alexandria database"}, "values": {"magnetic_order": "ferrimagnetic", "kind_of_order_is_decided_in_this_method": true, "net_moment_μB_per_formula_unit": 0.43, "magnetisation_T": 0.12, "site_moments_μB": {"Ta2": -0.36, "Ta3": -0.06, "Cr1": 2.76, "Cr2": 1.21, "Cr3": -0.63}, "spin_polarisation_at_fermi_level_percent": -25, "with_spin_orbit": {"sizes_of_spin_moments_μB": {"Ta": {"from": 0.0, "to": 0.35}, "Cr": {"from": 0.63, "to": 2.75}}, "net_spin_moment_μB_per_formula_unit": 0.43}, "without_it_on_the_same_k_points": {"sizes_of_spin_moments_μB": {"Ta": {"from": 0.0, "to": 0.36}, "Cr": {"from": 0.63, "to": 2.76}}, "net_spin_moment_μB_per_formula_unit": 0.42}, "list_of_orders": [{"order": "parallel spins on Cr1 and Cr2 with Cr3 opposed", "energy_meV_per_magnetic_atom": 0}, {"order": "spins opposed in 2/3 of the Cr2–Cr2 pairs at 4.67 Å", "energy_meV_per_magnetic_atom": 30}, {"order": "no moments", "energy_meV_per_magnetic_atom": 97}]}, "ground_state": {"method": "r²SCAN", "program": "dft", "energy_above_hull_meV_per_atom": 96}, "notes_on_the_results": {"notes": ["By their coarse meshes of k-points, the list's energies can be several meV off.", "The polarisation is averaged over about 0.1 eV, and is negative since it favours the minority spin.", "Spins are opposed in all of the Cr2–Cr3 pairs at 2.33 Å and in none of the Cr3–Cr3 pairs at 2.48 Å.", "This is the lowest state found from 19 collinear starts. The list's distances and energies, per Cr, are from rougher runs with fewer k-points, on the structure relaxed from parallel spins. With the two compared states relaxed and with the full k-points, the best other state whose large spins aren't parallel lies 24 meV per Cr higher."]}}